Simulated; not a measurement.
{"formula": "SrTiO3", "space_group": "Pm-3m", "property": "the optical frequencies, with the atoms that move in each", "method": {"name": "lattice dynamics at Γ, starting from the crystal as relaxed in LDA", "program": "our DFT code", "run_in": "LDA", "as_run": ["Our DFT code calculated the vibrations at Γ by perturbation theory in LDA, for the relaxed crystal."], "in_general": "The harmonic frequencies at the zone centre of the primitive cell are calculated in the ground state's own method and magnetic order, for a metal or an insulator. They leave out the longitudinal shift, anharmonicity and the rest of the zone, so they can't show that a crystal is stable. Against 15 or more crystals' measurements, r²SCAN's and HSE06's highest frequency was typically 2 or 3% off, more if soft. Our DFT code gives the force constants, or VASP the forces on displaced atoms, from which our own scripts take them. The scripts impose the crystal's symmetry and the acoustic sum rule, and find the modes."}, "notes": ["Our DFT code calculated the vibrations at Γ by perturbation theory in LDA, for the relaxed crystal."], "caution": "Some of these results are doubtful; see the notes after them.", "values": {"lowest_optical_vibration_at_Γ_in_cm⁻¹": -27, "highest_vibration_at_Γ_without_the_longitudinal_shift_in_cm⁻¹": 556}, "structure": {"cell": {"a": 3.854}, "sites": [["Sr", "1a", 0, 0, 0], ["Ti", "1b", 0.5, 0.5, 0.5], ["O", "3c", 0, 0.5, 0.5]], "relaxed_in": "LDA", "starting_structure": "a measured one from the Crystallography Open Database"}, "notes_on_the_results": {"notes": ["Optical vibrations at Γ in cm⁻¹, each with the element that has the largest share of its kinetic energy: 27i (×3, 73% O), 167 (×3, 57% Ti), 225 (×3, 100% O), 556 (×3, 100% O). In a polar crystal these are the transverse frequencies.", "The lowest frequency is too near zero to tell whether the crystal would distort, since for such a vibration a real one under 47 cm⁻¹ can't be told from an imaginary one.", "With an imaginary vibration, no element's frequency in step with its copies is given, nor the root mean square of all."], "on_the_method": {"caveats": ["The lowest frequency is too near zero to tell whether the crystal would distort, since for such a vibration a real one under 47 cm⁻¹ can't be told from an imaginary one."]}}, "run_times": {"this_calculation": ["Our DFT code, LDA DFPT Γ-point phonons with their ground state (5 atoms, 256 k-points): 26 s on 4 vCPUs (Intel Xeon)."]}}